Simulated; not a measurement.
{"formula": "AuSn4", "space_group": "Ccce", "property": "dilute substitutional solute", "of": {"solute": "Cu"}, "method": {"name": "r²SCAN supercell, relaxed in a fixed cell and corrected for its strain", "program": "dft", "known_error": "In pure non-magnetic metals, plain r²SCAN missed 22 measured heats of solution by 0.13 eV on average and up to 0.5, 32 changes of volume by 0.6 Å³ and up to 3.8, with transition metals' the worst, and 18 bindings with a vacancy by 0.07 eV and up to 0.2, and all three heats at saturation were 0.3 to 0.7 eV too high; no compound was checked."}, "notes": ["One atom of Cu took the place of one of Au or Sn in a supercell of 60 atoms that repeats every 11.9 Å, and the atoms were relaxed in the fixed cell. Each of two unlike sites was calculated.", "The values leave out spin–orbit coupling.", "The remaining notes are on the crystal's structure and ground state.", "r²SCAN puts grey tin, the reference for Sn, about 0.1 eV per atom too far below white tin, the metal (against the real difference in Mehl et al., arXiv:2010.07168). So a metal's formation energy can be about 0.1 eV too high for each Sn atom, as our fit to measured intermetallics also finds, with a wide scatter. That changes its energy above the hull only where elemental Sn is a competing phase."], "structure": {"origin_choice": 2, "cell": {"a": 6.577, "b": 11.853, "c": 6.538}, "sites": [["Au", "4a", 0, 0.25, 0.25], ["Sn", "16i", 0.1647, 0.1194, 0.5852]], "relaxed_in": "r²SCAN", "starting_structure": "a measured one from the Crystallography Open Database"}, "values": {"replaces": "Au", "heat_of_solution_from_its_element_eV": 0.25, "chemical_potential_of_the_replaced_atom_for_that_heat_from_its_element_eV": -0.29, "heat_of_solution_at_saturation_eV": 0.28, "change_of_volume_Å3_per_solute_atom": -6.9}, "ground_state": {"method": "r²SCAN", "program": "dft", "energy_above_hull_meV_per_atom": 85, "magnetic_order": "none"}, "notes_on_the_results": {"notes": ["Its heat of solution on Au is 0.25 eV, counted from fcc Cu (space group Fm-3m). By these energies the host lies above a mixture of other phases, and so can't grow in equilibrium. The conditions that those would set stand in for its growth, with a chemical potential, counted from the element at 0 K, of −0.29 eV for Au. The heat would be 0.52 eV on Sn. At saturation the heat on Au is 0.28 eV, with chemical potentials, counted from the elements at 0 K, of −0.03 eV for Cu and −0.29 eV for Au, in equilibrium with elemental Sn, solid Au₂Sn₃ from our own calculations and solid CuAuSn₂ from OQMD. That heat depends on how stable solid Au₂Sn₃ and solid CuAuSn₂ really are, for which only a predicted structure was used. The higher the heat at saturation, the less dissolves. The host lies 85 meV per atom above its competing phases of other formulas, and is taken as level with them for the chemical potentials, which is a convention: setting them by the host and some of those phases could move a heat by many times that much.", "With the Cu on Au, relaxing moves the nearest atoms: 8 Sn by 0.10 Å inwards. The Cu stays on the site, and as nearest neighbours has 8 Sn at 2.79 Å. By the cell's stress and the host's bulk modulus, each atom of Cu would shrink the crystal by 6.9 Å³, or 27% of a mean atom's volume. The Cu has next to no moment.", "On Sn the Cu would change the volume by −14.3 Å³, and has 7 Sn at 2.77 to 3.68 Å and 2 Au at 2.81 Å.", "No site between the atoms was calculated. Each cell was relaxed again after the Cu had been pushed 0.3 Å off its place, so that no symmetry could hold it. That gained no more than 0.02 eV. A lower form may still have been missed. Zero-point motion and the entropy of vibrations are left out.", "The remaining notes are on the crystal's structure and ground state.", "The crystal's relaxation began in space group Aea2 with 10 atoms in the primitive cell, and ended within 0.03 Å of the higher symmetry of space group Ccce."]}, "run_times": {"this_property": ["Choice of a supercell: 2 s on 16 vCPUs (Intel Xeon).", "r²SCAN single point, 7 runs: from 13 s (10 atoms, 750 k-points) to 8.1 min (60 atoms, 5×5×5 k-mesh) on 16 vCPUs (AMD EPYC), summing to 16 min.", "r²SCAN relaxation in a fixed cell, 6 runs (60 atoms, 16 k-points): from 58 s (3 steps) to 2.7 min (6 steps) on 16 vCPUs, summing to 12 min.", "Together these used 7.5 vCPU-hours.", "Its runs, timed or not, include those on the perfect crystal, but not any shared ones behind its elements' energies and its competing phases."]}}